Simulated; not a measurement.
{"formula": "SrSnIrO6", "space_group": "P-31c", "property": "phonon spectrum", "method": {"name": "harmonic phonons by finite displacements in r²SCAN", "program": "The DFT code for the forces and phonopy 4.13 for the interpolation, with our own scripts for the force constants and sums", "known_error": "In our tests of r²SCAN on magnetic insulators, mostly with a U, the highest optical frequency at Γ, without any longitudinal shift, was typically 1% from the measured one and at worst 35% (17 crystals), and the entropy, which lacks the spins' part, up to 22% too low (4)."}, "notes": ["The force constants are from frozen waves at 6 distinct wavevectors, on a superlattice that is at least 10 Å across.", "Its magnetic state has less symmetry than its space group, as has any distortion that comes with it, which can split modes, and where it makes two kinds of one named point, the softer is listed.", "The LO–TO splitting is from Born charges and ε∞ found by perturbation theory with PBEsol+U, on the crystal as relaxed in PBEsol+U, with a U of 2.5 eV on Ir, so the longitudinal modes and the highest frequency are less sure than the rest.", "The sums over the modes are given whether or not the crystal survives to each temperature, and leave out anharmonicity, thermal expansion and the spins' part.", "An instability between the calculated wavevectors could be missed, as could a weak one to a uniform strain.", "The Debye temperature is that of a Debye spectrum with the same mean frequency, and can lie far from the usual one, which rests on the sound waves.", "The dispersion's lines are in the reciprocal axes of the conventional cell, and run from Γ up to the wave that doubles the primitive cell. A point with * is interpolated, which is least sure for the lowest branches, and can make a real mode imaginary. At ζ = 0 the longitudinal modes have their shift for that direction. The moments make some equivalent directions unlike. Each line is only one of those, and its indices don't say which.", "The values leave out spin–orbit coupling.", "The remaining notes are on the crystal's structure and ground state.", "The magnetic orders were compared without spin–orbit coupling, which is strong on Ir, and can change which is lowest.", "r²SCAN can choose the wrong magnetic order, or give one to a crystal that really has none."], "caution": "The crystal's structure or ground state is in some doubt; see the notes after the results.", "values": {"has_imaginary_modes": false, "highest_frequency_cm-1": 704, "optical_frequencies_at_gamma_cm-1": [58, 58, 80, 110, 110, 114, 115, 125, 125, 135, 177, 185, 188, 202, 205, 246, 247, 249, 251, 253, 255, 288, 300, 304, 305, 308, 312, 452, 453, 454, 455, 495, 499, 501, 503, 503, 509, 553, 558, 564, 569, 597, 598, 604, 614, 615, 622, 624, 685, 701, 704], "frequencies_at_zone_boundary_cm-1": {"A": [38, 38, 38, 38, 56, 56, 115, 115, 119, 119, 119, 119, 177, 177, 193, 193, 197, 197, 249, 249, 249, 249, 251, 251, 298, 298, 304, 304, 309, 309, 453, 453, 454, 454, 499, 499, 504, 504, 504, 504, 559, 559, 564, 564, 597, 597, 618, 618, 620, 620, 682, 682, 703, 703], "M": [41, 54, 60, 74, 90, 100, 105, 111, 112, 125, 126, 139, 160, 166, 191, 196, 200, 204, 223, 225, 236, 246, 250, 255, 267, 277, 305, 309, 340, 348, 453, 458, 460, 461, 487, 493, 511, 513, 562, 563, 576, 577, 581, 582, 596, 598, 600, 604, 622, 637, 644, 660, 690, 692], "L": [56, 56, 68, 68, 84, 84, 111, 111, 122, 122, 130, 130, 162, 162, 192, 192, 203, 203, 224, 224, 243, 243, 249, 249, 275, 275, 304, 304, 346, 346, 454, 454, 459, 459, 491, 491, 510, 510, 565, 565, 575, 575, 577, 577, 598, 598, 601, 601, 627, 627, 655, 655, 683, 683]}, "dispersion_cm-1": {"(ζ, 0, 0)": {"ζ = 0": [0, 0, 0, 58, 58, 80, 110, 111, 114, 115, 125, 132, 135, 177, 187, 191, 202, 205, 246, 248, 251, 253, 255, 262, 288, 303, 304, 308, 312, 318, 452, 453, 454, 455, 499, 499, 503, 503, 509, 553, 557, 564, 569, 582, 597, 598, 604, 615, 622, 624, 631, 685, 701, 704], "ζ = 1/4*": [41, 49, 54, 68, 93, 94, 103, 108, 114, 120, 122, 126, 134, 157, 189, 196, 198, 209, 240, 244, 246, 247, 254, 255, 275, 289, 303, 311, 332, 336, 454, 456, 457, 459, 489, 493, 510, 511, 546, 559, 565, 567, 573, 587, 595, 599, 599, 614, 623, 627, 642, 661, 696, 700], "ζ = 1/2": [41, 54, 60, 74, 90, 100, 105, 111, 112, 125, 126, 139, 160, 166, 191, 196, 200, 204, 223, 225, 236, 246, 250, 255, 267, 277, 305, 309, 340, 348, 453, 458, 460, 461, 487, 493, 511, 513, 562, 563, 576, 577, 581, 582, 596, 598, 600, 604, 622, 637, 644, 660, 690, 692]}, "(ζ, ζ, 0)": {"ζ = 0": [0, 0, 0, 58, 58, 80, 110, 110, 114, 115, 125, 132, 135, 177, 185, 193, 202, 205, 246, 248, 251, 253, 255, 263, 288, 301, 304, 308, 312, 320, 452, 453, 454, 455, 496, 499, 503, 503, 509, 552, 558, 564, 569, 583, 597, 598, 604, 614, 622, 624, 633, 685, 701, 704], "ζ = 1/3*": [73, 74, 76, 78, 98, 99, 102, 102, 113, 114, 130, 135, 166, 166, 187, 188, 190, 196, 223, 223, 248, 250, 252, 252, 273, 273, 298, 298, 346, 351, 446, 450, 477, 477, 488, 488, 501, 505, 567, 568, 571, 578, 579, 586, 593, 594, 601, 601, 642, 643, 643, 643, 688, 688], "ζ = 1/2": [41, 54, 60, 74, 90, 100, 105, 111, 112, 125, 126, 139, 160, 166, 191, 196, 200, 204, 223, 225, 236, 246, 250, 255, 267, 277, 305, 309, 340, 348, 453, 458, 460, 461, 487, 493, 511, 513, 562, 563, 576, 577, 581, 582, 596, 598, 600, 604, 622, 637, 644, 660, 690, 692]}, "(0, 0, ζ)": {"ζ = 0": [0, 0, 0, 58, 58, 80, 110, 110, 115, 115, 125, 125, 171, 177, 185, 188, 202, 205, 247, 248, 249, 251, 253, 255, 288, 300, 304, 305, 308, 312, 452, 453, 454, 455, 495, 501, 503, 503, 505, 509, 553, 558, 564, 569, 597, 598, 613, 615, 622, 624, 668, 685, 701, 704], "ζ = 1/4*": [20, 20, 31, 52, 52, 74, 113, 113, 115, 115, 123, 123, 173, 177, 187, 191, 199, 203, 248, 248, 249, 250, 252, 253, 291, 302, 302, 306, 307, 311, 452, 453, 454, 455, 496, 502, 502, 503, 505, 507, 555, 560, 563, 567, 597, 598, 615, 617, 621, 623, 673, 685, 701, 704], "ζ = 1/2": [38, 38, 38, 38, 56, 56, 115, 115, 119, 119, 119, 119, 177, 177, 193, 193, 197, 197, 249, 249, 249, 249, 251, 251, 298, 298, 304, 304, 309, 309, 453, 453, 454, 454, 499, 499, 504, 504, 504, 504, 559, 559, 564, 564, 597, 597, 618, 618, 620, 620, 682, 682, 703, 703]}}, "density_of_states": {"bin_width_cm-1": 40, "percent_of_modes": [1, 7, 10, 7, 6, 6, 11, 5, 4, 0, 0, 7, 8, 1, 14, 7, 4, 4]}, "mean_frequency_cm-1": 354, "mean_frequency_by_element_cm-1": {"Sr": 123, "Sn": 196, "Ir": 198, "O": 445}, "debye_temperature_of_the_mean_frequency_K": 679, "widest_gap_cm-1": 93, "branch_groups": [{"branches": 30, "range_cm-1": [0, 353], "kinetic_energy_percent": {"O": 44, "Sr": 20, "Sn": 18, "Ir": 17}}, {"branches": 4, "range_cm-1": [446, 477], "kinetic_energy_percent": {"O": 98}}, {"branches": 20, "range_cm-1": [486, 704], "kinetic_energy_percent": {"O": 94}}], "zero_point_energy_meV_per_atom": 65.8, "vibrational_free_energy_meV_per_atom": {"50 K": 66, "100 K": 63, "200 K": 53, "298 K": 35, "600 K": -56, "1000 K": -231}, "vibrational_entropy_J_per_K_mol_atoms": {"50 K": 2.0, "100 K": 6.1, "200 K": 14.1, "298 K": 20.9, "600 K": 35.9, "1000 K": 48.0}, "isochoric_heat_capacity_J_per_K_mol_atoms": {"50 K": 3.7, "100 K": 8.4, "200 K": 15.1, "298 K": 19.0, "600 K": 23.1, "1000 K": 24.2}, "isochoric_specific_heat_at_298_K_J_per_g_K": 0.346, "mean_on_site_force_constant_N_per_m": {"Sr": 90, "Sn": 388, "Ir": 750, "O": 216}, "rms_displacement_along_one_axis_at_298_K_Å": {"Sr": 0.091, "Sn": 0.076, "Ir": 0.07, "O": 0.094}, "rms_displacement_along_one_axis_at_0_K_Å": {"Sr": 0.042, "Sn": 0.033, "Ir": 0.028, "O": 0.057}, "rms_displacement_by_axis_at_298_K_Å": {"Sr": {"c": 0.078, "perpendicular to c": 0.096}, "Sn": {"c": 0.091, "perpendicular to c": 0.068}, "Ir": {"c": 0.082, "perpendicular to c": 0.063}, "O": {"c": 0.099, "perpendicular to c": 0.091}}}, "structure": {"cell": {"a": 5.324, "c": 10.636}, "sites": [["Sr", "2b", 0, 0, 0], ["Sn", "2c", "1/3", "2/3", 0.25], ["Ir", "2d", "2/3", "1/3", 0.25], ["O", "12i", 0.0195, 0.3833, 0.6477]], "relaxed_in": "r²SCAN", "starting_structure": "a calculated one from the Alexandria database"}, "ground_state": {"method": "r²SCAN", "program": "dft", "energy_above_hull_meV_per_atom": 29, "magnetic_order": "antiferromagnetic", "kind_of_order_is_decided_in_this_method": false}, "notes_on_the_results": {"notes": ["The optical frequencies at Γ are without the shift of the longitudinal modes, which takes none above the highest.", "The zone's boundary is listed only where a wave doubles the cell. The softest mode there has 41% of its kinetic energy on Ir, 26% on Sn, 20% on O and 13% on Sr, and moves the atoms mostly perpendicular to c.", "The forces are those of its calculated antiferromagnetic order at 0 K.", "The remaining notes are on the crystal's structure and ground state.", "The magnetic order is undecided, since the states that were compared may fill their orbitals differently.", "Without a U, the gap in r²SCAN of a compound with moments on an open d shell can be several times too narrow."]}, "run_times": {"this_property": ["r²SCAN single point, 134 runs (spin-polarised): from 45 s (36 atoms, 120 k-points) to 2.6 min (72 atoms, 60 k-points) on 16 vCPUs, summing to 3.9 h.", "PBEsol+U single point, 8 runs (36 atoms, spin-polarised): from 10 s (24 k-points) to 25 s (72 k-points) on 16 vCPUs (AMD EPYC), summing to 2.2 min.", "PBEsol+U search for the lowest filling of the orbitals (36 atoms, 4 k-points, spin-polarised, light settings): 11 s on 4 vCPUs (AMD EPYC).", "PBEsol+U relaxation (36 atoms, 32 k-points, spin-polarised, 6 steps): 29 s on 16 vCPUs (AMD EPYC).", "PBEsol+U single point with band energies, 2 runs (36 atoms, 72 k-points, spin-polarised): 44 s (bands at 25 k-points) and 68 s (bands at 94 k-points) on 16 vCPUs.", "PBEsol+U DFPT permittivity and Born charges with their ground state (36 atoms, 72 k-points, further k-points of its own for the field's response, spin-polarised): 4.6 min on 16 vCPUs (AMD EPYC).", "phonopy, phonon spectrum and thermal properties from given force constants (18 atoms): 5 s on 4 vCPUs (AMD EPYC).", "phonopy, phonon density of states from given force constants (18 atoms): 3 s on 4 vCPUs (AMD EPYC).", "phonopy, phonon dispersion from given force constants (18 atoms): 2 s on 4 vCPUs (AMD EPYC).", "Together these used 64 vCPU-hours."]}}